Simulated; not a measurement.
{"formula": "BaMgNiF7", "space_group": "P2_1/c", "property": "Bader charges", "method": {"name": "r²SCAN+U (U = 2.4 eV on Ni), with Bader's analysis of the density", "program": "our DFT code", "known_error": "In our tests on over 100 crystals, our DFT code's and VASP's mean charges of an element differed by 0.01 e in the median, and by about 0.3 e at most, in perchlorates, where our DFT code's match a calculation with all the electrons."}, "notes": ["Sites are numbered by element in the order of the structure's list, and are given only where an element's atoms differ by 0.05 e or more.", "A Bader charge is not an oxidation state: in a salt it's usually smaller, and in an alloy it also counts how the atoms share the space.", "Our own script averages the atoms' charges, and gives any maximum of the density on a bond between two like atoms of a non-metal or metalloid to those atoms.", "The remaining notes are on the crystal's structure and ground state.", "In our tests on five chlorides and bromides, the gap in r²SCAN with a U was up to 1.5 eV too narrow. We have tested no fluoride, whose gap may be several eV too narrow.", "r²SCAN+U can choose the wrong magnetic order, or give one to a crystal that really has none."], "caution": "The crystal's structure or ground state is in some doubt; see the notes after the results.", "structure": {"cell": {"a": 5.55, "b": 9.739, "c": 9.33, "beta": 93.25}, "sites": [["Ba", "4e", 0.2339, 0.1854, 0.4964], ["Mg", "4e", 0.1973, 0.6007, 0.3108], ["Ni", "4e", 0.3062, 0.6159, 0.6886], ["F", "4e", 0.0284, 0.7172, 0.7568], ["F", "4e", 0.1277, 0.5423, 0.1203], ["F", "4e", 0.1289, 0.0431, 0.1334], ["F", "4e", 0.2426, 0.6879, 0.5118], ["F", "4e", 0.3759, 0.549, 0.8612], ["F", "4e", 0.3884, 0.0555, 0.8746], ["F", "4e", 0.4752, 0.7193, 0.2516]], "relaxed_in": "r²SCAN+U (U = 2.4 eV on Ni)", "starting_structure": "a calculated one from the Materials Project"}, "values": {"mean_charges_e": {"Ba": 1.77, "Mg": 1.79, "Ni": 1.75, "F": -0.76}, "charges_of_unlike_sites_e": {"F1": -0.79, "F2": -0.86, "F3": -0.76, "F4": -0.71, "F5": -0.64, "F6": -0.78, "F7": -0.77}, "mean_basin_volumes_Å3": {"Ba": 23.0, "Mg": 4.5, "Ni": 7.0, "F": 13.1}}, "ground_state": {"method": "r²SCAN+U", "program": "our DFT code", "energy_above_hull_meV_per_atom": 26, "magnetic_order": "ferromagnetic", "kind_of_order_is_decided_in_this_method": false}, "notes_on_the_results": {"notes": ["The remaining notes are on the crystal's structure and ground state.", "The magnetic order is undecided, since the lowest states are too close to rank with confidence.", "The gap depends on the order: in r²SCAN+U and on the same k-points, another state, with opposed spins and no net moment, has a gap that is 0.09 eV wider."]}, "run_times": {"this_property": ["Our DFT code, r²SCAN+U single point with Bader charges (40 atoms, 84 k-points, spin-polarised): 2.9 min on 16 vCPUs (AMD EPYC)."]}}